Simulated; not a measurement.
{"formula": "LaIrIn2", "space_group": "Cmcm", "property": "optical response and colour of a metal", "method": {"name": "r²SCAN", "program": "dft", "known_error": "In our tests on 21 metals, its reflectance near 633 nm missed the measured one by 4 percentage points in the median, but by 19 to 28 in copper, TiN and AuAl₂, and in an earlier test by 38 in VN."}, "notes": ["The spectrum is that of independent particles, without local fields or spin–orbit coupling. The free electrons' damping isn't calculated, but taken as 0.1 eV. The transitions between bands are smeared by 0.1 eV, and their lifetimes, which would smooth peaks and dips, are left out.", "A reflectance is a flat surface's at normal incidence, and the colour is that of its mirror reflection in daylight. They and ε are means over polarisations. The film is free-standing and has that mean ε, and the sunlight is AM1.5G. The sphere is far smaller than the wavelength, and a value for a range is a mean over photon energy.", "r²SCAN misplaces the f levels of La, so the transitions from or to them are unreliable.", "The lowest plasmon is taken as the first energy at which ε₁ rises through zero with an ε₂ under 2, or under 5 if that zero is sharp. The strongest peak of energy loss can lie far higher. Over 8 eV ε₁ often grazes zero, so the plasmon can be many eV wide, and another zero could have counted. Its energy hasn't been tested against measurement."], "values": {"unscreened_plasma_energy_of_free_electrons_eV": 3.8, "least_unscreened_plasma_energy_over_polarisations_eV": 3.57, "polarisation_of_plasmon_and_onset": "along c", "lowest_plasmon_eV": 12.37, "interband_onset_eV": null, "reflectance_percent": {"450 nm": 50, "550 nm": 50, "633 nm": 51, "650 nm": 52}, "permittivity_at_633_nm": {"ε1": 4.9, "ε2": 19}, "interband_ε2": {"0.5 eV": 52, "0.75 eV": 25, "1 eV": 18, "1.25 eV": 16, "1.5 eV": 20, "2 eV": 19, "3 eV": 19, "5 eV": 9.2}, "colour_CIELAB": {"L*": 76, "a*": 0, "b*": 0, "C*": 1}, "sunlight_absorbed_by_an_opaque_piece_percent": 47, "daylight_through_a_10_nm_film_percent": 23, "width_of_hyperbolic_range_eV": 0.0, "absorption_of_a_small_sphere_in_water_um2_per_um3": {"400 to 700 nm": 13, "700 to 1350 nm": 5.9}, "mean_interband_ε2_from_800_to_2500_nm": 23}, "structure": {"cell": {"a": 4.462, "b": 10.28, "c": 8.151}, "sites": [["La", "4c", 0, 0.0647, 0.25], ["Ir", "4c", 0, 0.7865, 0.25], ["In", "8f", 0, 0.3503, 0.0509]], "relaxed_in": "r²SCAN", "starting_structure": "a calculated one from the Materials Project"}, "ground_state": {"method": "r²SCAN", "program": "dft", "energy_above_hull_meV_per_atom": 0, "magnetic_order": "none"}, "notes_on_the_results": {"notes": ["The free electrons' plasma energy is 3.80 eV (3.8 along a, 3.6 along b and 4.0 along c). The plasmon is given for light polarised along c, where the crystal conducts best. That polarisation's ε₁ first rises through zero at 1.15 eV, but with an ε₂ of 14 that is too damped to count as a plasmon. The lowest zero that is sharp, or has little loss, is the plasmon at 12.37 eV.", "Up to 8 eV, the mean ε₂ of the transitions between bands has a local peak of 22 at 1.7 eV. For light polarised along c, the ε₂ of the transitions between bands is already over 1 at 0.3 eV, the lowest energy that is looked at, so no onset is given. A clear window, in which it stays under 1 just above the plasmon, is looked for only where the plasmon lies under 5 eV.", "At 633 nm, by axis, ε is −3.1 + 20i along a, 13 + 20i along b and 4.6 + 17i along c. Depending on the polarisation, it reflects 57% along a, 49% along b and 48% along c, a contrast of 9 points.", "Between 0.5 and 5 eV, a small sphere of it in water absorbs with its most prominent peak at 1.13 eV, where its cross-section for each volume is 6.5 μm² per μm³ and ε is −0.82 + 14i for the polarisation that absorbs most. By 5 eV that cross-section has risen further, to 56. The sphere's plasmon needs ε₁ near −3.5 and a small ε₂.", "From 1.77 eV to 3.21 eV, ε₁ is negative for one polarisation and positive for another, and that is the widest of several such stretches. But to count as hyperbolic it has to be larger in size than ε₂ in both, and no such range is 0.05 eV wide. Within that stretch it comes nearest at 2.84 eV, where ε is −2.2 + 13i along a, 6.4 + 23i along b and 3.6 + 17i along c."]}, "run_times": {"this_property": ["r²SCAN single point with independent-particle optics (8 atoms, 400 k-points, 87 empty bands): 22 min on 4 vCPUs (AMD EPYC)."]}}